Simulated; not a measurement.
{"formula": "Ag4P2S7", "space_group": "C2/c", "property": "point defect", "of": {"defect": "Ag vacancy", "site": ["Ag", "8f", 0.0394, 0.2153, 0.0538]}, "method": {"name": "r²SCAN supercell at one k-point, searched from several starting structures in PBEsol, corrected for its size, and set against HSE06's band edges", "program": "VASP 6.6.1, with our DFT code for the band edges and the permittivity, and pydefect 0.10.1 for the correction"}, "notes": ["Charges from +1 to −1 were calculated, in a supercell of 78 atoms whose images lie 10.9 Å apart. There, at one mean-value k-point, away from Γ, VASP relaxed nine defect structures with PBEsol, and then, with r²SCAN, the best at each charge that the defect held. A relaxation stops, often at its first step in the second functional, once it is predicted to gain under 4 meV more in the first or 8 meV in the second, and that gain is counted. One that runs out of steps may have up to 50 meV left. The size correction (after Kumagai and Oba) uses a static permittivity of 8.6 to 11.7 by axis. Of two sites it is on the one that is lowest at a charge of −1, by 0.03 eV in PBEsol. Its other charges were started only there, and on another site its levels may differ.", "The remaining notes are on the crystal's structure and ground state.", "r²SCAN puts Cu's and Ag's filled d levels too high, so such a compound's gap is typically 0.6 to 1.1 eV too narrow, and can close."], "caution": "Some of these results are doubtful; see the notes after them.", "values": {"host_band_gap_eV": 2.9, "stable_charges": [0, -1], "transition_levels": [{"charges": "0/-1", "above_valence_band_eV": 0.12, "below_conduction_band_eV": 2.78, "kind": "probably a shallow acceptor"}], "formation_energy_with_fermi_level_at_valence_band_top_eV": {"0": 0.93, "-1": 1.05}, "formation_energy_with_fermi_level_in_mid_gap_eV": -0.4, "growth_for_these_energies": {"favours_the_defect": "most", "chemical_potentials_from_elements_at_0_K_eV": {"Ag": -0.46}, "in_equilibrium_with": ["elemental S", "solid P₄S₁₀ from the Materials Project"]}, "opposite_growth": {"chemical_potentials_from_elements_at_0_K_eV": {"Ag": -0.35}, "in_equilibrium_with": ["solid Ag₃PS₄ from the Materials Project", "solid Ag₂PS₃ from the Materials Project"], "adds_to_formation_energy_eV": 0.11}, "unpaired_electrons": {"0": 1, "-1": 0}}, "structure": {"cell": {"a": 10.881, "b": 6.547, "c": 16.333, "beta": 106.73}, "sites": [["Ag", "8f", 0.0394, 0.2153, 0.0538], ["Ag", "8f", 0.2421, 0.2084, 0.662], ["P", "8f", 0.1088, 0.1779, 0.8567], ["S", "4e", 0, -0.0024, 0.25], ["S", "8f", 0.0047, 0.3654, 0.5993], ["S", "8f", 0.1731, 0.064, 0.4359], ["S", "8f", 0.2439, 0.1786, 0.1766]], "relaxed_in": "r²SCAN", "starting_structure": "a measured one from the Crystallography Open Database"}, "ground_state": {"method": "r²SCAN", "program": "our DFT code", "energy_above_hull_meV_per_atom": 0, "magnetic_order": "none"}, "notes_on_the_results": {"notes": ["Aligned by the mean electrostatic potential, HSE06's valence-band top lies 0.48 eV below r²SCAN's, and its conduction-band bottom 0.23 eV above r²SCAN's, whose gap is 2.19 eV with the supercell's settings. Unless it is said below, a deep level stays put while those edges move, so its depth changes by that edge's shift.", "At a charge of 0 the hole has a wide orbital made of the band's own states, so that hole's energy is counted from the valence-band top, and moves with it from r²SCAN to HSE06.", "At a charge of −1, its 4 nearest S (at first 2.54 to 2.90 Å away) move by up to 0.3 Å outwards and 0.1 Å inwards. At a charge of 0, with one unpaired electron, its 4 nearest S (at first 2.54 to 2.90 Å away) move by up to 0.2 Å outwards and 0.1 Å inwards.", "With the Fermi level at the valence-band top, the formation energy is 1.08 eV at a charge of +1. By these runs that charge is never stable, and in a larger cell the defect may not keep it.", "With the Fermi level less than 1.85 eV below the conduction-band bottom its energy is below zero, so it would form until it had pushed the Fermi level back.", "The level (0/−1) is probably shallow, since nearly all of its depth is the correction for the cell's size. HSE06 often makes so wide a gap too narrow, by a few tenths of an eV or, in the widest, by over 2 eV, so levels may lie further from one edge or both than is given, and one just inside the true gap may be missed. The edges' error also passes into the formation energies of charged states, and of those with a shallow or localised carrier."], "on_the_method": {"known_error": "This sort of defect wasn't checked systematically, but donors' levels deeper than 0.1 eV were 0.4 eV from measured ones on average, and anion vacancies' 0.6 eV; formation energies were 0.5 eV off for Schottky and Frenkel pairs, nearly all in halides, and a like calculation of neutral oxygen vacancies was 0.8 eV off."}}, "run_times": {"this_property": ["Our DFT code, r²SCAN single point (26 atoms, 15 k-points): 15 s on 4 vCPUs (AMD EPYC).", "Our DFT code, HSE06 single point with band energies (26 atoms, 15 k-points, bands at 2 k-points): 4.5 min on 16 vCPUs (AMD EPYC).", "Our DFT code, r²SCAN single point with band energies (26 atoms, 36 k-points, bands at 4 k-points): 11 s on 16 vCPUs (AMD EPYC).", "Our DFT code, r²SCAN DFPT Γ-point phonons, permittivity and Born charges with their ground state (26 atoms, 32 k-points, further k-points of its own for the field's response): 2.5 min on 16 vCPUs (AMD EPYC).", "pydefect, finite-size charge corrections, 8 runs: 2 to 3 s each on 4 vCPUs, summing to 23 s.", "Its runs, timed or not, include those on the perfect crystal, and any on an element, but not those behind its hull of competing phases."]}}